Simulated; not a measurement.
{"formula": "Zr5CAs3", "space_group": "P6_3/mcm", "property": "relaxed structure and formation energy", "method": {"name": "r²SCAN", "program": "dft", "known_error": "On compounds other than oxides and halides in our tests, it missed measured formation enthalpies by 0.06 eV per atom and volumes by 1.6% on average. Its competing phases and elements may have used any of our builds. Put on one zero, their energies agreed within 0.13 meV per atom in nine of ten, but about one magnetic run in fifty ended in another state."}, "notes": ["A learned potential took the relaxation's first steps, and DFT finished it. No distortion of lower symmetry was looked for, except any that an order of spins or orbitals brings, so the crystal may be unstable against one.", "The hull is built from a list of measured and predicted phases of these elements, in the same method. Most of those were relaxed by a learned potential and then loosely by DFT, which in a few left the potential's cell as it was.", "In our tests the cohesive energies of 22 transition metals missed by 0.4 eV per atom on average, and a compound carries its elements' errors in proportion.", "The states at the Fermi level are averaged over about 0.1 eV.", "A label such as Zr1 counts that element's sites, in the structure's order.", "Our list of phases has no other structure of this formula, so none was compared."], "structure": {"cell": {"a": 7.947, "c": 5.732}, "sites": [["Zr", "4d", "1/3", "2/3", 0], ["Zr", "6g", 0.232, 0, 0.25], ["C", "2b", 0, 0, 0], ["As", "6g", 0.5974, 0, 0.25]], "relaxed_in": "r²SCAN", "before_relaxation": {"source": "a guess, made by putting other elements into another crystal's structure, and relaxing or resizing it with learned potentials", "space_group": "P6_3/mcm", "cell": {"a": 7.944, "c": 5.762}, "sites": [["Zr", "4d", "1/3", "2/3", 0], ["Zr", "6g", 0.231, 0, 0.25], ["C", "2b", 0, 0, 0], ["As", "6g", 0.6013, 0, 0.25]]}}, "values": {"formation_energy_eV_per_atom": -1.147, "energy_above_hull_meV_per_atom": 56, "cohesive_energy_eV_per_atom": 6.11, "band_gap_eV": 0.0, "states_at_fermi_level_per_eV_per_atom": 0.56, "unenhanced_sommerfeld_coefficient_mJ_per_K2_per_mol_of_atoms": 1.32, "density_g_per_cm3": 7.34, "volume_Å3_per_atom": 17.42, "magnetic_order": "none", "dimensions_of_bonding": 3, "is_polar": false, "nearest_neighbours_Å": {"Zr–C": 2.33, "Zr–As": 2.78}, "neighbours": {"Zr1": "6 As at 2.81 Å and 8 Zr (2 at 2.87 and 6 at 3.44 Å)", "Zr2": "2 C at 2.33 Å (76° apart), 5 As (2 at 2.78, 1 at 2.90 and 2 at 3.17 Å) and 10 Zr (2 at 3.19, 4 at 3.41 and 4 at 3.44 Å) [ZrC₂As₅ pentagonal bipyramid]", "C": "6 Zr at 2.33 Å", "As": "9 Zr at 2.78 to 3.17 Å"}, "lowest_mixture_of_other_formulas": [{"formula": "Zr3CAs", "space_group": "Cmcm", "share_of_atoms": 0.556, "formation_energy_eV_per_atom": -1.101, "structure_is_from": "Alexandria"}, {"formula": "ZrAs", "space_group": "P6_3/mmc", "share_of_atoms": 0.444, "formation_energy_eV_per_atom": -1.332, "structure_is_from": "the Materials Project"}], "energy_above_that_mixture_meV_per_atom": 56}, "notes_on_the_results": {"notes": ["Through its 6 As, Zr1 shares faces with 8 Zr, edges with 3 Zr, and corners with 18 Zr (Zr–As–Zr 125 to 148°). Through its 2 C and 5 As, Zr2 shares faces with 10 Zr, edges with 2 Zr, and corners with 16 Zr.", "The formation energy is relative to ω-Zr (lower in r²SCAN than its usual form), graphite and black As (not its usual form).", "The relaxed crystal is itself among the listed phases, one built by analogy with a form of Zr₅CSb₃.", "No lower state came from starting with parallel or opposed spins."]}, "run_times": {"relaxation_and_ground_state": ["The learned potential PET-MAD, first guess at the structure, which DFT may not use (18 atoms): 11 s on 4 vCPUs (Intel Xeon).", "r²SCAN single point, 6 runs (18 atoms): from 17 s (150 k-points, light settings) to 44 s (150 k-points, spin-polarised, light settings) on 4 vCPUs (Intel Xeon), summing to 3.4 min.", "r²SCAN single point, 6 runs (18 atoms): from 6 s (441 k-points) to 34 s (150 k-points, spin-polarised, light settings) on 16 vCPUs, summing to 1.8 min.", "r²SCAN relaxation (18 atoms, 175 k-points, 5 steps): 11 s on 16 vCPUs (Intel Xeon).", "r²SCAN single point with band energies (18 atoms, 175 k-points, bands at 96 k-points): 13 s on 16 vCPUs (AMD EPYC).", "Together these used 50 vCPU-minutes."]}}